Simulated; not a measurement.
{"formula": "ScB4", "space_group": "P4/mbm", "property": "surface energy and work function", "of": {"face": "(1 1 0)", "termination": "half a plane of Sc2B2, with B at 0.84 Å beneath it as cut"}, "method": {"name": "r²SCAN on a slab", "program": "dft", "known_error": "In our r²SCAN tests, work functions were 0.2 eV too low on average and up to 0.7 (37 faces of 16 crystals), and five elements' mean surface energies within 21% of measurement; compounds' are untested."}, "notes": ["The surface stress is rough: in our test on one face of a metal, it went from 0.8 to 1.9 N/m with the mesh and the thickness.", "The cut leaves half of one plane on each side, and a face that ends in a whole plane can have very different values.", "The slab is bare and stoichiometric. A learned potential (PET-OMat) chose its cut and starting positions, from which r²SCAN relaxed it. A reconstruction may have been missed, and no other thickness was tried."], "caution": "Some of these results are doubtful; see the notes after them.", "values": {"surface_energy_J_per_m2": 2.73, "work_function_eV": 3.42, "tensile_surface_stress_averaged_over_directions_N_per_m": 0.3, "outer_atoms_move_out_from_slab_middle_A": {"Sc": -0.34, "B": -0.79}}, "structure": {"cell": {"a": 6.933, "c": 3.905}, "sites": [["Sc", "4g", 0.1791, 0.6791, 0], ["B", "4e", 0, 0, 0.2021], ["B", "4h", 0.4142, 0.9142, 0.5], ["B", "8j", 0.0378, 0.1783, 0.5]], "relaxed_in": "r²SCAN", "starting_structure": "a calculated one from the Alexandria database", "slab": {"atoms": 60, "thickness_A": 14.7, "surface_cell": {"a": 3.9, "b": 9.8, "gamma": 90.0}}}, "ground_state": {"method": "r²SCAN", "program": "dft", "energy_above_hull_meV_per_atom": 24, "magnetic_order": "none"}, "notes_on_the_results": {"notes": ["Relaxing forms new B–B bonds of 1.65 Å in place of severed ones.", "It moves B atoms by up to 1.2 Å, so the values are of a face that has rearranged, and may no longer end as it was cut.", "The cut breaks 62.7 Sc–B (2.66 to 3.02 Å), 15.7 Sc–Sc (3.51 to 3.60 Å) and 10.4 B–B (1.67 to 1.68 Å) bonds per nm², for the two new faces together.", "Another cut of this face gives 2.59 J/m², as the mean of its two sides."]}, "run_times": {"this_property": ["The learned potential PET-OMat, first guess at the structure, which DFT may not use (20 atoms): 9 s on 4 vCPUs (AMD EPYC).", "The learned potential PET-OMat, screening and relaxations of candidate slabs, 5 runs: from 54 s (at most 112 atoms, 1 face) to 3.5 min (at most 112 atoms, 10 faces) on 16 vCPUs, summing to 9.2 min.", "r²SCAN relaxation in a fixed cell, 5 runs (cell with vacuum): from 32 s (60 atoms, 40 k-points, 6 steps) to 63 s (80 atoms, 25 k-points, 7 steps) on 16 vCPUs (AMD EPYC), summing to 3.9 min.", "r²SCAN single point, 8 runs: from 14 s (20 atoms, 1,120 k-points) to 61 s (80 atoms, 49 k-points, cell with vacuum) on 16 vCPUs (AMD EPYC), summing to 4.7 min.", "Together these used 4.8 vCPU-hours.", "These runs were for 5 cuts of its faces together."]}}